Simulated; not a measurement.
{"formula": "SrFe(TeO3)2", "space_group": "C2/c", "property": "effective masses", "method": {"name": "r²SCAN+U without spin–orbit coupling or phonons, as the bare bands' conductivity masses, averaged over each edge's carriers at 300 K", "program": "The DFT code and BoltzTraP2 26.3.1"}, "notes": ["A carrier's mass is the harmonic mean over directions.", "The distance to the next band is the least at one k-point, among the states within 0.1 eV of the edge.", "The moments are held in their order, which a real crystal may have lost at 300 K. Another order, even of nearly the same energy, can halve or double a heavy mass.", "Values are capped at 50 mₑ. A heavier mass is only rough, and the interpolation's noise can make it far too light.", "These masses can depend strongly on the U, and with the same U two codes differed by a quarter in one of our tests. Real carriers in such a crystal may hop as small polarons, which are left out.", "Coordinates of k are in the reciprocal axes of the conventional cell.", "The remaining notes are on the crystal's structure and ground state.", "In our tests on oxides, the gap in r²SCAN with a U missed measured ones by 0.5 eV on average, and was about as often too wide as too narrow.", "r²SCAN+U can choose the wrong magnetic order, or give one to a crystal that really has none."], "caution": "Some of these results are doubtful; see the notes after them.", "values": {"electron_mass_mₑ": 4.5, "electron_masses_by_direction_mₑ": {"at 10° from [10−1]": 2.7, "at 3° from [101]": 5.8, "along b": 7.9}, "electron_density_of_states_mass_mₑ": 7.6, "effective_density_of_conduction_states_at_300_K_per_cm3": 5.2e+20, "conduction_bottom_at": "Γ", "distance_to_the_next_conduction_band_of_its_spin_eV": 0.01, "hole_mass_mₑ": 38, "hole_masses_by_direction_mₑ": {"at 13° from the normal to the ab plane": 24, "at 13° from a": 36, "along b": "over 50"}, "hole_density_of_states_mass_mₑ": 16, "effective_density_of_valence_states_at_300_K_per_cm3": 1.6e+21, "valence_top_at": "zone-boundary point k = (0, 0, 0.5)", "distance_to_the_next_valence_band_of_its_spin_eV": 1.12}, "structure": {"cell": {"a": 9.093, "b": 12.911, "c": 7.581, "beta": 124.59}, "sites": [["Sr", "4e", 0, 0.0547, 0.25], ["Fe", "4e", 0, 0.7786, 0.25], ["Te", "8f", 0.15, 0.4046, 0.1626], ["O", "8f", 0.0908, 0.1102, 0.6291], ["O", "8f", 0.1548, 0.3346, 0.955], ["O", "8f", 0.1729, 0.4608, 0.587]], "relaxed_in": "r²SCAN+U (U = 2.5 eV on Fe)", "starting_structure": "a calculated one from the Alexandria database"}, "ground_state": {"method": "r²SCAN+U", "program": "dft", "energy_above_hull_meV_per_atom": 172, "magnetic_order": "antiferromagnetic"}, "notes_on_the_results": {"notes": ["Holes, whose edge lies at the zone-boundary point k = (0, 0, 0.5): 24.2 mₑ at 13° from the normal to the ab plane, 36.4 at 13° from a and 95 along b, with a harmonic mean of 37.8. Their density-of-states mass, with all bands and valleys, is 16.1 mₑ. At the edge's own wavevector, the next band of its spin lies 1.30 eV lower. Among the states within 0.1 eV of the edge, that vertical distance falls to about 1.12 eV.", "HSE06 puts the conduction bottom at zone-boundary point k = (1, 0, −0.5), so the electrons' masses may differ from these.", "The remaining notes are on the crystal's structure and ground state.", "The crystal's relaxation moved far from the starting structure."], "on_the_method": {"known_error": "We have no test on magnets or on bands as narrow as its electrons' and holes', whose masses depend strongly on the functional and the U, and whose real carriers often hop as small polarons."}}, "run_times": {"this_property": ["r²SCAN+U single point with band energies, 5 runs (20 atoms, 105 k-points, spin-polarised): from 48 s (bands at 53 k-points) to 2.9 min (bands at 320 k-points) on 16 vCPUs (AMD EPYC), summing to 11 min.", "BoltzTraP2, band interpolation and Boltzmann transport (20 atoms, 6 bands, 567 irreducible k-points): 7 s on 4 vCPUs (AMD EPYC).", "Together these used 2.9 vCPU-hours."]}}